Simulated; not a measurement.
{"property": "binding of a point defect to a dislocation", "host": "Ge", "host_structure": "diamond-cubic", "dislocation": "perfect screw dislocation", "burgers_vector": "1/2⟨110⟩, 4.02 Å long", "line": "⟨110⟩", "form": "glide set, reconstructed with a double period, which in r²SCAN lies 0.06 eV/Å above the lowest form found", "defect": "Fe in place of Ge", "series": ["Substitutes for Ge, and its vacancy, at the perfect screw dislocation (glide set) in Ge, by defect", "Fe in place of Ge at the dislocations of Ge, by dislocation", "Substitutional Fe at the perfect screw dislocation (glide set) in diamond-cubic elements, by host"], "definition": "The defect's energy in the perfect crystal less that at its best place found at the core, each over the same cell without it, so that a positive value means attraction. The defect is defined by the atoms added and removed, and may take any shape. The main value has the Fermi level 48% of the way up each method's own gap, which is about as near to the middle as the clean cores stay neutral in HSE06, and on each side the charge that HSE06 makes stable there, among those found. The cores' own bands keep their filling.", "cell": "A periodic cell of 576 atoms, 16.1 Å long along the line, has two straight dislocations of opposite sign. Each lies 20 Å from the nearest other, and the cell was strained to cancel its mean stress, except along the line. They were begun undissociated, and the cell is too small for widely split partials. One dislocation takes the defect.", "method": "Plane-wave PAW DFT in our DFT code, at 0 K, with no vibrations or spin–orbit coupling. Every run has a cutoff of 330 eV (the middle of its fade, and below the program's default for many elements), with our DFT code's larger frozen core for Ge, and Gaussian smearing of 0.01 eV. r²SCAN relaxed the structures, at its own lattice. The values in HSE06 and a dielectric-dependent r²SCAN hybrid (5.6% exact exchange, which is 1/ε∞ in r²SCAN) are single points on those. Each supercell's energy follows our DFT code's search for lower electronic states, magnetic ones included. The reference is a perfect supercell of 576 atoms with the same length along the line. Forces are under 0.02 eV/Å, at the k-point (¼, ¼, ¼). Charged cells have Kumagai and Oba's correction, with r²SCAN's static permittivity (a mean of 17.7), and the two cells are aligned by the potential at the atoms farthest from the cores. A charge counts only where our own test finds its carriers bound to the defect, and not spread through the cell or along a core. A carrier that only a hybrid's own relaxation would trap is missed.", "search": "At the core the learned potential PET-OMat made 63 relaxations, from unlike sites and from random leaps. At each charge of the main search another learned potential relaxed 43 starts. DFT relaxed 20 structures: the lowest of those and some sites picked for their strain or bonding, and at other charges its own lowest and some with a bond opened. The perfect crystal was searched likewise, with 5 in DFT.", "known_errors": "This kind of calculation missed its small check against measurements. In Si, r²SCAN binds neutral O 44% and neutral B 90% more strongly than measured, and neutral Au 53% more weakly, though measurements average over sites. A weaker check of sites, mostly against images of nitride alloys, passed with 9 of 10: in eight cases in GaN, AlN and diamond (four from one experiment) r²SCAN puts the solute on the observed side of the core, as its size alone would, and in GaN it picks the dislocation that gathers more Al, but not the one that gathers more Mg. Binding energies in other hosts, and the charge levels, are unchecked. In 15 repeats, a cell with 1.8 times the atoms changed r²SCAN's binding by 0.025 eV (3%) on average, and by up to 0.08 eV (20%) for a charged dopant in GaAs. In 5, a longer line changed it by 0.016 eV (1%) on average. In 29 random cases, two searches from different seeds, one twice as wide and neither with exchanges of atoms, gave main values within 0.05 eV in 25. For a vacancy and an interstitial in SiC they differed by 0.6 and 0.7 eV (19 and 66%). In 6 cases the energy at some charge differed by over 0.1 eV, so the other charges and the levels are less sure. On 67 bindings in 14 semiconductors, r²SCAN in VASP differed by 0.024 eV (2%) on average, and at most by 0.18 eV (43%), for Cu in InP. That leaves out five in which VASP ended in another spin state, and those in which it gave no value. In 58 tests of r²SCAN, PBEsol and RPBE on small cells, these settings gave forces within 0.5% of those at 600 eV with the default cores.", "doubts": ["Some of these results are doubtful; see the notes after them."], "charge": {"at_the_core": -1, "in_the_perfect_crystal": -1}, "binding_energy_eV": {"r²SCAN": 0.77, "HSE06": 0.89, "dielectric-dependent r²SCAN hybrid": 0.76}, "agreement": "All find attraction. They span 0.13 eV, or 16% of their mean size.", "by_charge": {"+2": {"r²SCAN at the core": "leaves holes in a band", "r²SCAN in the perfect crystal": "leaves holes in a band"}, "0": {"r²SCAN at the core": "4 Ge at 2.41–2.45 Å, 2.0 μB", "r²SCAN in the perfect crystal": "4 Ge at 2.41–2.42 Å, 4.0 μB", "binding_eV": {"r²SCAN": 0.87, "HSE06": 1.05}}, "−1": {"r²SCAN at the core": "4 Ge at 2.40–2.45 Å, 3.0 μB", "r²SCAN in the perfect crystal": "4 Ge at 2.41 Å, 5.0 μB", "binding_eV": {"r²SCAN": 0.77, "HSE06": 0.89}}, "−2": {"r²SCAN at the core": "4 Ge at 2.39–2.52 Å, 4.0 μB, but not stable while the clean core is neutral, so the core itself may hold these carriers", "r²SCAN in the perfect crystal": "4 Ge at 2.37–2.38 Å, 4.0 μB, and metastable, as freeing carriers to a band gains 0.13 eV"}}, "charge_levels": {"about": "Transitions between the charges that count, in eV above the perfect crystal's valence edge, so with no shallow, hydrogen-like ones. HSE06 has only the charges that r²SCAN makes stable in or near its gap, at the core or in the crystal. The core's are given only within the window in which the clean core stays neutral, as judged by the clean array's bands and by opening a bond to trap two carriers.", "r²SCAN": {"crystal's_gap": 0.34, "in_the_perfect_crystal": {"0/−1": 0.04}, "window": [0.05, 0.15], "at_the_core": "none found", "binding_eV_with_the_Fermi_level_at_the_window's_ends": [0.86, 0.77]}, "HSE06": {"crystal's_gap": 0.77, "in_the_perfect_crystal": {"0/−1": 0.05, "−1/−2": 0.5}, "window": [0.17, 0.42], "at_the_core": {"0/−1": 0.22}, "binding_eV_with_the_Fermi_level_at_the_window's_ends": [0.94, 0.89]}}, "by_place": {"about": "r²SCAN's binding at each unlike place that it relaxed, with the charge 0 there and in the perfect crystal. It leaves out 4 where the defect didn't hold that charge or the other dislocation changed, which may be lower.", "columns": ["x from the core's middle (Å)", "y", "the clean site's volume (% over the crystal's)", "nearest atoms", "binding (eV)"], "rows": [[-2.8, -0.4, 5.4, "4 Ge at 2.41–2.45 Å, with 2 μB, for 4 in the crystal", 0.87], [0.6, -2.8, 5.5, "4 Ge at 2.41–2.44 Å, with 2 μB, for 4 in the crystal", 0.84], [0.9, -0.4, 5.5, "4 Ge at 2.41–2.54 Å, with 2 μB, for 4 in the crystal", 0.62], [-3.9, 0.4, -3.3, "4 Ge at 2.34–2.42 Å, with 2 μB, for 4 in the crystal", 0.59]]}, "structures_in_r²SCAN": {"about": "Of the main states. Atoms are given in Å from the guest, with z along the line, and at the core y normal to {111}. The crystal's nearest neighbours are 2.46 Å apart. A Löwdin charge depends on its basis, and suits only a comparison of the two places.", "clean_core": {"period_ang": 8.03, "in_8.03_ang_of_line": {"rings_of_3_4_5_or_7_atoms": {"5": 4, "7": 8}, "atoms_without_their_four_usual_neighbours": {}}, "shortest_and_longest_bonds_ang": {"Ge–Ge": [2.4, 2.64]}, "least_and_greatest_bond_angle_deg": [92, 126]}, "at_the_core": {"ang_from_the_core's_middle": 2.9, "clean_site's_Voronoi_volume_percent_over_the_crystal's": 5.4, "clean_site's_neighbours": {"Ge": 4}, "electron's_potential_energy_at_the_clean_site_over_the_far_atoms'_eV": 0.01, "nearest_atoms": "4 Ge at 2.40–2.45 Å", "ang_off_its_site": 0.13, "host_atoms_that_moved_over_0.3_bonds": 0, "Lowdin_charge_e": 0.8, "moment_added_to_the_cell_muB": 3.0, "guest's_Hirshfeld_moment_muB": 2.79, "charge_correction_eV": 0.04, "atoms": ["Fe 0.00 0.00 0.00", "Ge -1.24 0.71 1.93", "Ge -1.26 1.00 -1.83", "Ge 1.94 0.98 -1.11", "Ge 0.04 -2.27 0.91", "Ge 1.20 -3.13 -1.06", "Ge 3.60 -0.10 0.41", "Ge -0.21 0.11 -3.83", "Ge -1.33 3.22 1.69", "Ge -2.25 -3.20 0.62", "Ge -3.55 0.08 -1.80", "Ge 0.02 -2.32 -3.24", "Ge 2.14 3.37 -0.70", "Ge -0.25 0.02 4.15", "Ge -3.58 0.03 2.20", "Ge 2.04 1.02 -3.67", "Ge 3.55 -2.44 -0.48", "Ge -1.35 3.40 -2.32", "Ge 0.98 4.05 1.43"]}, "in_the_perfect_crystal": {"nearest_atoms": "4 Ge at 2.41 Å", "ang_off_its_site": 0.01, "host_atoms_that_moved_over_0.3_bonds": 0, "Lowdin_charge_e": 1.01, "moment_added_to_the_cell_muB": 5.0, "guest's_Hirshfeld_moment_muB": 3.52, "charge_correction_eV": 0.04, "atoms": ["Fe 0.00 0.00 0.00", "Ge 1.14 -0.80 1.97", "Ge 1.14 -0.80 -1.96", "Ge -2.27 -0.80 0.00", "Ge 0.00 2.41 0.00", "Ge 0.02 -0.01 -4.00", "Ge 0.02 -0.01 4.00", "Ge -3.48 -0.01 -1.99", "Ge -1.14 3.28 -1.99", "Ge -2.33 -3.26 0.00", "Ge -3.48 -0.01 1.99", "Ge 1.17 -3.26 -2.02", "Ge 1.17 -3.26 2.02", "Ge -1.14 3.29 1.99", "Ge 3.47 -0.01 -2.02", "Ge 3.46 -0.01 2.02", "Ge 2.30 3.29 0.00"]}}, "notes_on_the_results": {"doubts": ["In r²SCAN the clean cell would itself take up charge at that Fermi level, so the neutral line isn't the true reference there.", "Our DFT code warned of gap_may_close in HSE06 and the dielectric-dependent r²SCAN hybrid."]}, "run_times": ["r²SCAN relaxation of the host alone in the dipole's cell, with a search for lower electronic states, in our DFT code (576 atoms): 391 s on 32 vCPUs (AMD EPYC).", "a search of a defect's sites and shapes, with the learned potential PET-OMat, 2 runs (576 atoms): 222 to 308 s each on 16 vCPUs (AMD EPYC).", "r²SCAN relaxation of the defect in the dipole's cell, with a search for lower electronic states, in our DFT code, 20 runs (576 atoms): 61 to 129 s each on one H100.", "relaxations with a learned potential, and not DFT, 8 runs (576 atoms): 6 to 11 s each on one shared H100.", "HSE06 single point of the defect in the dipole's cell, with a search for lower electronic states, in our DFT code, 3 runs (576 atoms): 177 to 287 s each on one H100.", "HSE06 single point of the host alone in the dipole's cell, with a search for lower electronic states, in our DFT code (576 atoms): 47 s on one H200.", "r²SCAN relaxation of carriers that the clean core traps, in the dipole's cell, with a search for lower electronic states, in our DFT code, 2 runs (576 atoms): 489 to 642 s each on 32 vCPUs (AMD EPYC).", "dielectric-dependent r²SCAN hybrid single point of the defect in the dipole's cell, with a search for lower electronic states, in our DFT code (576 atoms): 175 s on one H100.", "dielectric-dependent r²SCAN hybrid single point of the host alone in the dipole's cell, with a search for lower electronic states, in our DFT code (576 atoms): 63 s on one H100.", "r²SCAN relaxation of the host alone in the perfect supercell, with a search for lower electronic states, in our DFT code (576 atoms): 359 s on 32 vCPUs (AMD EPYC).", "r²SCAN relaxation of the defect in the perfect supercell, with a search for lower electronic states, in our DFT code, 5 runs (576 atoms): 58 to 198 s each on one H100.", "HSE06 single point of the defect in the perfect supercell, with a search for lower electronic states, in our DFT code, 3 runs (576 atoms): 164 to 348 s each on one H100.", "HSE06 single point of the host alone in the perfect supercell, with a search for lower electronic states, in our DFT code (576 atoms): 46 s on one H200.", "dielectric-dependent r²SCAN hybrid single point of the defect in the perfect supercell, with a search for lower electronic states, in our DFT code (576 atoms): 175 s on one H100.", "dielectric-dependent r²SCAN hybrid single point of the host alone in the perfect supercell, with a search for lower electronic states, in our DFT code (576 atoms): 62 s on one H200."]}